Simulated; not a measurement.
{"formula": "CaLa2Pt", "space_group": "Cmcm", "property": "electric field gradients and quadrupole couplings", "method": {"name": "r²SCAN", "program": "dft", "known_error": "These runs use's own PAW data, which differ from the ground state's."}, "notes": ["The gradients are for atoms at rest. Vzz is the tensor's principal value of largest size. A coupling is the size of eQVzz/h, for the isotope's tabulated quadrupole moment Q (Stone, IAEA, INDC(NDS)-0833, 2021).", "Spin–orbit coupling is left out, which can move the gradients at and beside Pt. In our tests it moved some heavy elements' by next to nothing, and Bi's in Bi₂Se₃ by over half.", "We haven't compared a gradient at Pt with measurement, so the known error doesn't cover it."], "caution": "Some of these results are doubtful; see the notes after them.", "values": {"sites": {"Ca": {"Vzz_1e21_V_per_m2": 3.02, "asymmetry": 0.09, "isotope": "43Ca", "quadrupole_coupling_size_MHz": 2.98, "highest_NQR_line_MHz": 0.639}, "La": {"Vzz_1e21_V_per_m2": -6.18, "asymmetry": 0.85, "isotope": "139La", "quadrupole_coupling_size_MHz": 30.8, "highest_NQR_line_MHz": 6.09}, "Pt": {"Vzz_1e21_V_per_m2": 19.1, "asymmetry": 0.88, "Vzz_axis": "along a"}}}, "structure": {"cell": {"a": 4.156, "b": 12.939, "c": 9.364}, "sites": [["Ca", "4c", 0, 0.071, 0.25], ["La", "8f", 0, 0.3577, 0.0596], ["Pt", "4c", 0, 0.7633, 0.25]], "relaxed_in": "r²SCAN", "starting_structure": "a calculated one from the Alexandria database"}, "ground_state": {"method": "r²SCAN", "program": "dft", "energy_above_hull_meV_per_atom": 81, "magnetic_order": null}, "notes_on_the_results": {"notes": ["By Löwdin's projections in the DFT code, Pt's d orbitals hold 8.98 electrons, and dxy + dx²−y² − (dxz + dyz)/2 − dz² is +0.02, with z along the axis of Vzz. These counts move charge from anions to cations, so they compare only between sites with like neighbours, and to about 0.03 electron. A positive imbalance makes Vzz more positive, but uneven p orbitals, which aren't counted, often outweigh it.", "The gradient at Pt is what is left of large parts that cancel.", "At Ca and La, a coarser mesh of k-points may change the gradient by up to a quarter, or by 0.04 × 10²¹ V/m² where it is small.", "Where the asymmetry is near 1, Vzz's sign and axis say little.", "The remaining notes are on the crystal's structure and ground state.", "Started from a learned potential's guess instead, DFT relaxes the crystal into another form, with space group Cmcm and 32.41 Å³ per atom, which is 7 meV per atom lower, and which the energy above the hull doesn't count."]}, "run_times": {"this_property": ["r²SCAN single point with electric field gradients (8 atoms, 1,600 k-points): 2.3 min on 4 vCPUs (Intel Xeon).", "r²SCAN single point with electric field gradients on a coarser k-mesh as a check (8 atoms, 750 k-points): 72 s on 4 vCPUs (Intel Xeon).", "r²SCAN single point (8 atoms, 400 k-points): 44 s on 4 vCPUs (AMD EPYC).", "Together these used 17 vCPU-minutes."]}}